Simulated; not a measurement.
{"formula": "CsCmTe2", "space_group": "P6_3/mmc", "property": "relaxed structure and formation energy", "method": {"name": "r²SCAN+rVV10", "program": "dft", "known_error": "On compounds of Pa to Cm in our tests, with or without rVV10, it missed over 50 measured formation enthalpies by 0.07 to 0.08 eV per atom and 147 volumes by 2.2% on average."}, "notes": ["DFT took every step of the relaxation. No distortion of lower symmetry was looked for, except any that an order of spins or orbitals brings, so the crystal may be unstable against one.", "The values with spin–orbit coupling rest on a further run, with no atom moved and the spins started along c. All the others leave it out. With Pa to Cm we haven't tested the coupling's effect on the formation energy against measurement, and it can differ much between functionals and between programs.", "The hull is built from a list of measured and predicted phases of these elements, in the same method. Most of those were relaxed by a learned potential and then loosely by DFT, which in a few left the potential's cell as it was.", "In our tests the cohesive energies of Th to Cm missed by up to 1 eV per atom.", "The density takes Cm's mass number as 247.", "Nearly all the compounds of Cm from which the hull is built are copies of like elements' compounds, so a missing competing phase is likelier than usual.", "Curium has no stable isotope, so this crystal is radioactive.", "Its gap is called direct or indirect in the zone of the magnetic cell, which is twice as large as the crystal's primitive cell and folds its bands.", "The gap in r²SCAN+rVV10 is typically 20 to 30% too narrow, by our tests.", "With spin–orbit coupling a gap in r²SCAN+rVV10 is usually too narrow, so it needn't be nearer the real one than the gap without.", "r²SCAN+rVV10 can choose the wrong magnetic order, or give one to a crystal that really has none."], "caution": "Some of these results are doubtful; see the notes after them.", "values": {"formation_energy_eV_per_atom": -1.583, "energy_above_hull_meV_per_atom": 0, "cohesive_energy_eV_per_atom": 4.06, "band_gap_eV": 1.68, "gap_is_direct": true, "least_direct_gap_eV": 1.68, "density_g_per_cm3": 6.57, "volume_Å3_per_atom": 40.13, "magnetic_order": "antiferromagnetic", "kind_of_order_is_decided_in_this_method": true, "net_moment_μB_per_formula_unit": 0.0, "formation_energy_with_spin_orbit_eV_per_atom": -1.562, "band_gap_with_spin_orbit_eV": 1.43, "dimensions_of_bonding": 3, "is_polar": false, "nearest_neighbours_Å": {"Cm–Te": 3.15, "Cs–Te": 3.78}, "neighbours": {"Cs": "6 Te at 3.78 Å [CsTe₆ trigonal prism]", "Cm": "6 Te at 3.15 Å [CmTe₆ octahedron]", "Te": "3 Cm at 3.15 Å and 3 Cs at 3.78 Å"}, "lowest_mixture_of_other_formulas": [{"formula": "Cs3Cm7Te12", "space_group": "Pmn2_1", "share_of_atoms": 0.786, "formation_energy_eV_per_atom": -1.566, "structure_is_by_analogy": true}, {"formula": "Cs2Te", "space_group": "Pnma", "share_of_atoms": 0.214, "formation_energy_eV_per_atom": -1.257, "structure_is_from": "the Materials Project"}], "energy_above_that_mixture_meV_per_atom": -83}, "structure": {"cell": {"a": 4.574, "c": 17.717}, "sites": [["Cs", "2c", "1/3", "2/3", 0.25], ["Cm", "2a", 0, 0, 0], ["Te", "4f", "1/3", "2/3", 0.5973]], "relaxed_in": "r²SCAN+rVV10", "before_relaxation": {"source": "a guess, made by putting other elements into another crystal's structure, with its cell estimated from like compounds, by learned potentials and a fit to DFT's volumes", "space_group": "P6_3/mmc", "cell": {"a": 4.617, "c": 17.687}, "sites": [["Cs", "2c", "1/3", "2/3", 0.25], ["Cm", "2a", 0, 0, 0], ["Te", "4f", "1/3", "2/3", 0.5962]]}}, "notes_on_the_results": {"notes": ["Through its 6 Te, Cm shares edges with 6 Cm. That count leaves out Cs.", "The formation energy is relative to bcc Cs, antiferromagnetic distorted double hcp Cm and trigonal Te.", "Another structure of this formula, one built by analogy with a form of CsNdTe₂, in space group R-3m, lies 2 meV per atom above the crystal, which counts as a tie, and has nearly the same volume.", "The relaxed crystal is itself among the listed phases, one built by analogy with a form of CsPuTe₂."]}, "run_times": {"relaxation_and_ground_state": ["r²SCAN+rVV10 single point, 5 runs (spin-polarised): from 35 s (8 atoms, 72 k-points, light settings) to 61 s (16 atoms, 25 k-points, light settings) on 4 vCPUs (Intel Xeon), summing to 3.9 min.", "r²SCAN+rVV10 single point, 3 runs (16 atoms, 36 k-points, spin-polarised, light settings): 25 to 37 s each on 16 vCPUs (Intel Xeon), summing to 93 s.", "r²SCAN+rVV10 relaxation, 3 runs (spin-polarised): from 47 s (8 atoms, 192 k-points, 4 steps) to 6.7 min (16 atoms, 96 k-points, 4 steps) on 16 vCPUs (Intel Xeon), summing to 8.6 min.", "r²SCAN+rVV10 single point with band energies, 3 runs (16 atoms, spin-polarised): from 36 s (12 k-points, bands at 12 k-points) to 94 s (96 k-points, bands at 42 k-points) on 16 vCPUs (Intel Xeon), summing to 3.2 min.", "r²SCAN+rVV10+SOC single point with band energies, 2 runs (16 atoms, 12 k-points): 4.3 min (bands at 12 k-points) and 31 min (with a search for the band edges over many further k-points) on 16 vCPUs (Intel Xeon).", "Together these used 13 vCPU-hours."]}}